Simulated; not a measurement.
{"formula": "Pd4Pt5Cu2", "space_group": "C2/m", "property": "core-level shift in X-ray photoemission", "of": {"line": "Cu 2p", "reference": "copper, in space group 225"}, "method": {"name": "r²SCAN without spin–orbit coupling, with a core electron lifted to the Fermi level on one atom in a supercell of 66 atoms, and the valence electrons relaxed (ΔSCF). Our own script subtracts the reference crystal's result", "program": "VASP 6.6.1", "known_error": "In our tests on 43 lines of metals it missed the measured shifts by 0.3 eV on average, and Pd's and Pt's in intermetallics were about 0.6 too high."}, "notes": ["A positive shift is a higher binding energy than the reference's. The initial-state part is from the level's depth in the ground state, and the screening part is positive where the hole is screened less well than in the reference. Satellites, vibrations and surfaces are left out.", "The level's depth is from the crystal's own cell, and the screening part from two runs of the supercell with the same settings, with the hole and without. There the hole's atom is a species of its own, and the others may have softer PAW files.", "The reference was calculated at its measured structure."], "values": {"binding_energy_from_the_fermi_level_eV": 931.77, "binding_energy_shift_eV": -0.93, "initial_state_part_eV": -0.95, "screening_part_eV": 0.02, "counted_from": "the Fermi level", "reference_counted_from": "the Fermi level"}, "structure": {"cell": {"a": 13.996, "b": 3.871, "c": 6.115, "beta": 105.43}, "sites": [["Pd", "4i", 0.1824, 0, 0.8995], ["Pd", "4i", 0.4545, 0, 0.2813], ["Pt", "2a", 0, 0, 0], ["Pt", "4i", 0.2726, 0, 0.3687], ["Pt", "4i", 0.3676, 0, 0.817], ["Cu", "4i", 0.0885, 0, 0.4524]], "relaxed_in": "r²SCAN", "starting_structure": "a calculated one from the Alexandria database"}, "ground_state": {"method": "r²SCAN", "program": "our DFT code", "energy_above_hull_meV_per_atom": 20, "magnetic_order": "none"}, "run_times": {"this_property": ["VASP, r²SCAN ground state with its core levels, 2 runs: 18 s (1 atom, 26×26×26 k-mesh) and 12 min (11 atoms, 600 k-points) on 16 vCPUs (AMD EPYC).", "VASP, r²SCAN ΔSCF core-level binding energy from a ground state and a core-hole run, 2 runs: 3.9 min (27 atoms, 4×4×4 k-mesh) and 40 min (66 atoms, 36 k-points) on 16 vCPUs (AMD EPYC).", "Together these used 15 vCPU-hours.", "Its runs, timed or not, include those on its reference."]}}